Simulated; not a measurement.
{"formula": "ScTi2P", "space_group": "Cmcm", "property": "plasma frequency and Fermi velocity", "method": {"name": "r²SCAN", "program": "The DFT code and BoltzTraP2 26.3.1", "known_error": "In our tests on 28 metals, its plasma frequencies missed the measured ones by 13% in the median and were mostly too high, most of all in the magnets Fe and FeSn, at 1.7 and 2.6 times the measured."}, "notes": ["BoltzTraP2 interpolated the bands from 684 irreducible k-points. The sums over the Fermi surface are at 300 K, without spin–orbit coupling. The plasma frequency is Drude's, unscreened. All electrons are taken to have one mean free path λ, which isn't calculated. Correlations that make electrons heavier are left out.", "These are the figures of the magnetic order that is given, and can change much with that order.", "The remaining notes are on the crystal's structure and ground state.", "r²SCAN can give a metal moments that are too large, or that the real one lacks, and can choose the wrong order."], "caution": "The crystal's structure or ground state is in some doubt; see the notes after the results.", "structure": {"cell": {"a": 3.541, "b": 9.958, "c": 7.751}, "sites": [["Sc", "4c", 0, 0.0572, 0.25], ["Ti", "8f", 0, 0.3549, 0.0479], ["P", "4c", 0, 0.7667, 0.25]], "relaxed_in": "r²SCAN", "starting_structure": "a calculated one from the Alexandria database"}, "values": {"plasma_frequency_eV": 2.37, "rms_fermi_velocity_1e5_m_per_s": 2.43, "resistivity_times_mean_free_path_1e-16_ohm_m2": 22.7, "lowest_plasma_frequency_eV": 2.05, "highest_plasma_frequency_eV": 2.69, "resistivity_times_mean_free_path_along_best_axis_1e-16_ohm_m2": 17.9, "resistivity_times_mean_free_path_along_worst_axis_1e-16_ohm_m2": 31.0, "spin_polarisation_of_current_percent": 2}, "ground_state": {"method": "r²SCAN", "program": "dft", "energy_above_hull_meV_per_atom": 51, "magnetic_order": "ferromagnetic", "kind_of_order_is_decided_in_this_method": false}, "notes_on_the_results": {"notes": ["The plasma frequency is 2.69 eV along c, 2.34 along a and 2.05 along b, with a root mean square of 2.37.", "The resistivity times λ is 17.9 × 10⁻¹⁶ Ω m² along c, 22.6 along a and 31.0 along b, with a harmonic mean of 22.7.", "The mean plasma frequency is 1.70 eV for the majority spin and 1.66 eV for the minority spin, which add in squares. In these sums the two spins have 0.24 and 0.38 states per eV and atom, with root-mean-square velocities of 2.78 and 2.18 × 10⁵ m/s. With one relaxation time, the current's spin polarisation is 2%, in favour of the majority spin.", "The remaining notes are on the crystal's structure and ground state.", "The magnetic order is undecided, since the lowest states are too close to rank with confidence."]}, "run_times": {"this_property": ["r²SCAN single point with band energies, 5 runs (8 atoms, 800 k-points, spin-polarised): from 16 s (bands at 120 k-points) to 28 s (bands at 320 k-points) on 16 vCPUs (AMD EPYC), summing to 1.8 min.", "BoltzTraP2, band interpolation and Boltzmann transport, 3 runs (8 atoms, 13 bands): from 6 s (120 irreducible k-points) to 10 s (684 irreducible k-points) on 4 vCPUs (AMD EPYC), summing to 23 s.", "Together these used 31 vCPU-minutes."]}}